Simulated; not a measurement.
{"formula": "Ca3Ge2P4", "space_group": "P2_1/c", "property": "point defect", "of": {"defect": "Ge vacancy", "site": ["Ge", "4e", 0.2092, 0.6259, 0.0303]}, "method": {"name": "HSE06 supercell at one k-point, with the atoms held where r²SCAN left them after a search in PBEsol, and corrected for its size", "program": "VASP 6.6.1, with our DFT code for the band gap and the permittivities, and pydefect 0.10.1 for the correction"}, "caution": "Some of these results are doubtful; see the notes after them.", "structure": {"cell": {"a": 7.127, "b": 17.474, "c": 7.056, "beta": 111.73}, "sites": [["Ca", "4e", 0.2157, 0.1831, 0.0117], ["Ca", "4e", 0.2571, 0.0607, 0.5115], ["Ca", "4e", 0.2622, 0.5596, 0.5043], ["Ge", "4e", 0.2092, 0.6259, 0.0303], ["Ge", "4e", 0.3187, 0.742, 0.9158], ["P", "4e", 0.0049, 0.5592, 0.7502], ["P", "4e", 0.0367, 0.6852, 0.224], ["P", "4e", 0.4905, 0.1974, 0.7731], ["P", "4e", 0.4998, 0.5661, 0.2448]], "relaxed_in": "r²SCAN", "starting_structure": "a measured one from the Crystallography Open Database"}, "values": {"host_band_gap_eV": 1.38, "stable_charges": null, "transition_levels": [{"charges": "+2/0", "above_valence_band_eV": null, "below_conduction_band_eV": null}, {"charges": "0/-3", "above_valence_band_eV": null, "below_conduction_band_eV": null}]}, "ground_state": {"method": "r²SCAN", "program": "our DFT code", "energy_above_hull_meV_per_atom": 0, "magnetic_order": "none"}, "notes_on_the_results": {"notes": ["Charges from +2 to −4 were calculated, in a supercell of 108 atoms whose images lie 11.7 Å apart. There, at one mean-value k-point, away from Γ, VASP relaxed 24 defect structures with PBEsol, and then, with r²SCAN, the best at each charge that the defect held. A relaxation stops, often at its first step in the second functional, once it is predicted to gain under 4 meV more in the first or 8 meV in the second, and that gain is counted. One that runs out of steps may have up to 50 meV left. The size correction (after Kumagai and Oba) uses a static permittivity of 15.0 to 16.5 by axis. Of two sites it is on the one that is lowest at a charge of 0, by 1.04 eV in PBEsol. Its other charges were started only there, and on another site its levels may differ.", "VASP then ran HSE06 on five of the defect's structures and on the perfect cell, with the atoms held. Those are the states that were stable in r²SCAN or might become so, and the hybrid hasn't tested any other charge. The valence-band top is the perfect cell's highest level, moved by r²SCAN's step from its k-point to the true top, and the gap of 1.4 eV is HSE06's by our DFT code.", "The study in r²SCAN has these doubts. The closed shell at a charge of −2 came out unstable beside a stable open one, from whose structure it wasn't started. So a lower form or spin of it may have been missed, and its energy and levels aren't settled. Two or more of the vacancy's holes can bond the anions around it in many ways, and the search began from few of those. In our tests on cations' vacancies a wider one lowered some states by over 1 eV, and changed the stable charges of 25 of 38, mostly by adding a positive one low in the gap. So at the charges that hold that many holes the energy may be too high, and a stable charge or a level may be missing or wrong. A charge of −1 may be stable too, since there is only a bound on its energy. The hybrid ran only on its structures, so a level beside a charge of −2 isn't settled here either.", "As the Fermi level rises through the gap, the defect's charge seems to go from +2 to 0, then −3. (+2/0) isn't settled: at a charge of +1, its electron might trap itself in so polar a crystal, and no distortion that would trap it was calculated. Whatever that state's energy, the charges +2 and 0 cross 0.65 eV above the valence-band top and 0.72 eV below the conduction-band bottom. The charge of 0 may not be stable at all, since the state at a charge of +1 may lie lower. (0/−3) isn't settled: at a charge of −1, its hole might trap itself in so polar a crystal, and no distortion that would trap it was calculated. The charge of 0 may not be stable at all, since the state at a charge of −1 may lie lower.", "Counting from the valence-band top, the study from r²SCAN's energies, in the same gap, has (+2/0) unsettled at 0.58 eV; (0/−3) unsettled at 1.16 eV. Not all of that study's levels are settled.", "At a charge of 0, one P atom nearby moves 2.3 Å, into the empty site, and then has 2 P at 2.21 Å and 1 Ge at 2.41 Å. At a charge of +2, one P atom nearby moves 2.2 Å, into the empty site, and then has 2 P at 2.19 to 2.21 Å and 1 Ge at 2.38 Å. At a charge of −3, with one unpaired electron and 44% of the atoms' spin on one Ge, one Ge atom nearby moves 2.0 Å, into the empty site (so that the vacancy is then on that atom's site), and then has 3 P at 2.37 to 2.48 Å.", "These further numbers aren't settled. By HSE06's own states, at +2, 0, −2, −3 and −4, (0/−3) lies 0.12 eV below the conduction-band bottom.", "At a charge of 0 and +2 it has in effect become P on Ge's site beside a vacancy of P. No barrier to that change was calculated, so a plain vacancy may persist, with other levels. At a charge of −3 the vacancy has moved from the site that is named to a neighbouring one, which may be of another kind. Only the nearest neighbours are listed, so longer bonds may be left out.", "The remaining notes are on the crystal's structure and ground state.", "At its size, the gap in r²SCAN is typically 20 to 40% too narrow, by our tests, and can be under half the real one."], "on_the_method": {"known_error": "This sort of defect wasn't checked systematically, but donors' levels deeper than 0.1 eV were 0.3 eV from measured ones on average, and anion vacancies' 0.5 eV."}}, "run_times": {"this_property": ["Our DFT code, r²SCAN single point (36 atoms, 12 k-points): 24 s on 4 vCPUs (AMD EPYC).", "Our DFT code, HSE06 single point (36 atoms, 12 k-points): 3.9 min on 32 vCPUs (AMD EPYC).", "Our DFT code, r²SCAN single point with band energies (36 atoms, 24 k-points, bands at 4 k-points): 21 s on 16 vCPUs (AMD EPYC).", "Our DFT code, r²SCAN DFPT Γ-point phonons, permittivity and Born charges with their ground state (36 atoms, 30 k-points, further k-points of its own for the field's response): 10 min on 16 vCPUs (AMD EPYC).", "pydefect, finite-size charge corrections, 30 runs: 2 to 4 s each on 4 vCPUs, summing to 77 s.", "Its runs, timed or not, include those on the perfect crystal, and the semilocal search for the defect's structures."]}}